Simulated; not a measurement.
{"formula": "Ca2Pt4AlSn3", "space_group": "P-4m2", "property": "electric field gradients and quadrupole couplings", "method": {"name": "r²SCAN", "program": "dft", "known_error": "These runs use's own PAW data, which differ from the ground state's."}, "notes": ["The gradients are for atoms at rest. Vzz is the tensor's principal value of largest size. A coupling is the size of eQVzz/h, for the isotope's tabulated quadrupole moment Q (Stone, IAEA, INDC(NDS)-0833, 2021). A site's number counts its element's sites in the structure's order.", "Spin–orbit coupling is left out, which can move the gradients at and beside Pt and Sn. In our tests it moved some heavy elements' by next to nothing, and Bi's in Bi₂Se₃ by over half."], "caution": "Some of these results are doubtful; see the notes after them.", "values": {"sites": {"Ca": {"Vzz_1e21_V_per_m2": 0.94, "asymmetry": 0.38, "isotope": "43Ca", "quadrupole_coupling_size_MHz": 0.931, "highest_NQR_line_MHz": 0.197}, "Pt1": {"Vzz_1e21_V_per_m2": 2.99, "asymmetry": 0.0, "Vzz_axis": "along c"}, "Pt2": {"Vzz_1e21_V_per_m2": 3.17, "asymmetry": 0.0, "Vzz_axis": "along c"}, "Pt3": {"Vzz_1e21_V_per_m2": 7.51, "asymmetry": 0.19, "Vzz_axis": "at right angles to c"}, "Al": {"Vzz_1e21_V_per_m2": -0.82, "asymmetry": 0.0, "isotope": "27Al", "quadrupole_coupling_size_MHz": 2.92, "highest_NQR_line_MHz": 0.877}, "Sn1": {"Vzz_1e21_V_per_m2": -4.76, "asymmetry": 0.0}, "Sn2": {"Vzz_1e21_V_per_m2": -5.65, "asymmetry": 0.09}}}, "structure": {"cell": {"a": 4.406, "c": 11.004}, "sites": [["Ca", "2g", 0, 0.5, 0.2518], ["Pt", "1a", 0, 0, 0], ["Pt", "1b", 0.5, 0.5, 0], ["Pt", "2g", 0, 0.5, 0.6281], ["Al", "1c", 0.5, 0.5, 0.5], ["Sn", "1d", 0, 0, 0.5], ["Sn", "2g", 0, 0.5, 0.8654]], "relaxed_in": "r²SCAN", "starting_structure": "a calculated one from the Alexandria database"}, "ground_state": {"method": "r²SCAN", "program": "dft", "energy_above_hull_meV_per_atom": 93, "magnetic_order": "none"}, "notes_on_the_results": {"notes": ["By Löwdin's projections in the DFT code, Pt1's d orbitals hold 9.11 electrons, and dxy + dx²−y² − (dxz + dyz)/2 − dz² is −0.02, with z along the axis of Vzz; Pt2's d orbitals hold 9.11 electrons, and dxy + dx²−y² − (dxz + dyz)/2 − dz² is −0.02, with z along the axis of Vzz; Pt3's d orbitals hold 9.12 electrons, and dxy + dx²−y² − (dxz + dyz)/2 − dz² is 0.00, with z along the axis of Vzz. These counts move charge from anions to cations, so they compare only between sites with like neighbours, and to about 0.03 electron. A positive imbalance makes Vzz more positive, but uneven p orbitals, which aren't counted, often outweigh it.", "The gradient at Pt1, Pt2 and Pt3 is what is left of large parts that cancel.", "At Ca, Al, Sn1 and Sn2, a coarser mesh of k-points may change the gradient by up to a quarter, or by 0.04 × 10²¹ V/m² where it is small.", "We haven't compared a gradient at Pt1, Pt2 and Pt3 with measurement, so the known error doesn't cover it."]}, "run_times": {"this_property": ["r²SCAN single point with electric field gradients (10 atoms, 1,960 k-points): 2.2 min on 4 vCPUs (Intel Xeon).", "r²SCAN single point with electric field gradients on a coarser k-mesh as a check (10 atoms, 800 k-points): 2.6 min on 4 vCPUs (Intel Xeon).", "r²SCAN single point (10 atoms, 384 k-points): 58 s on 4 vCPUs (Intel Xeon).", "Together these used 23 vCPU-minutes."]}}